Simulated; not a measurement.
{"formula": "WRh2Ir", "space_group": "Ama2", "property": "electric field gradients and quadrupole couplings", "method": {"name": "r²SCAN", "program": "dft", "known_error": "These runs use's own PAW data, which differ from the ground state's."}, "notes": ["The gradients are for atoms at rest. Vzz is the tensor's principal value of largest size. A coupling is the size of eQVzz/h, for the isotope's tabulated quadrupole moment Q (Stone, IAEA, INDC(NDS)-0833, 2021). A site's number counts its element's sites in the structure's order.", "Spin–orbit coupling is left out, which can move the gradients at and beside W and Ir. In our tests it moved some heavy elements' by next to nothing, and Bi's in Bi₂Se₃ by over half.", "We haven't compared a gradient at W with measurement, so the known error doesn't cover it."], "caution": "Some of these results are doubtful; see the notes after them.", "values": {"sites": {"W": {"Vzz_1e21_V_per_m2": 7.19, "asymmetry": 0.92}, "Rh1": {"Vzz_1e21_V_per_m2": 2.03, "asymmetry": 0.81}, "Rh2": {"Vzz_1e21_V_per_m2": 1.78, "asymmetry": 0.61}, "Ir": {"Vzz_1e21_V_per_m2": -7.09, "asymmetry": 0.26, "Vzz_axis": "along a", "isotope": "191Ir", "quadrupole_coupling_size_MHz": 140, "highest_NQR_line_MHz": 70.8}}}, "structure": {"cell": {"a": 4.363, "b": 9.477, "c": 5.484}, "sites": [["W", "4b", 0.25, 0.1661, 0], ["Rh", "4b", 0.25, 0.1664, 0.4985], ["Rh", "4b", 0.25, 0.4157, 0.7478], ["Ir", "4b", 0.25, 0.4165, 0.2469]], "relaxed_in": "r²SCAN", "starting_structure": "a calculated one from the Open Quantum Materials Database"}, "ground_state": {"method": "r²SCAN", "program": "dft", "energy_above_hull_meV_per_atom": 0, "magnetic_order": "none"}, "notes_on_the_results": {"notes": ["By Löwdin's projections in the DFT code, Ir's d orbitals hold 7.86 electrons, and dxy + dx²−y² − (dxz + dyz)/2 − dz² is +0.04, with z along the axis of Vzz. These counts move charge from anions to cations, so they compare only between sites with like neighbours, and to about 0.03 electron. A positive imbalance makes Vzz more positive, but uneven p orbitals, which aren't counted, often outweigh it.", "The gradient at Ir is less sure than the known error says.", "At W, Rh1 and Rh2, a coarser mesh of k-points may change the gradient by up to a quarter, or by 0.04 × 10²¹ V/m² where it is small.", "Where the asymmetry is near 1, Vzz's sign and axis say little."]}, "run_times": {"this_property": ["r²SCAN single point with electric field gradients (8 atoms, 3,744 k-points): 2.3 min on 4 vCPUs (Intel Xeon).", "r²SCAN single point with electric field gradients on a coarser k-mesh as a check (8 atoms, 1,728 k-points): 2.3 min on 4 vCPUs (Intel Xeon).", "r²SCAN single point (8 atoms, 864 k-points): 31 s on 4 vCPUs (AMD EPYC).", "Together these used 21 vCPU-minutes."]}}